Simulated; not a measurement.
{"formula": "SrPtGaGe2", "space_group": "I-4m2", "property": "optical response and colour of a metal", "method": {"name": "r²SCAN", "program": "dft", "known_error": "In our tests on 21 metals, its reflectance near 633 nm missed the measured one by 4 percentage points in the median, but by 19 to 28 in copper, TiN and AuAl₂, and in an earlier test by 38 in VN."}, "notes": ["The spectrum is that of independent particles, without local fields or spin–orbit coupling. The free electrons' damping isn't calculated, but taken as 0.1 eV. The transitions between bands are smeared by 0.1 eV, and their lifetimes, which would smooth peaks and dips, are left out.", "A reflectance is a flat surface's at normal incidence, and the colour is that of its mirror reflection in daylight. They and ε are means over polarisations. The film is free-standing and has that mean ε, and the sunlight is AM1.5G. The sphere is far smaller than the wavelength, and a value for a range is a mean over photon energy.", "The lowest plasmon is taken as the first energy at which ε₁ rises through zero with an ε₂ under 2, or under 5 if that zero is sharp. The strongest peak of energy loss can lie far higher. Over 8 eV ε₁ often grazes zero, so the plasmon can be many eV wide, and another zero could have counted. Its energy hasn't been tested against measurement."], "structure": {"cell": {"a": 4.354, "c": 10.642}, "sites": [["Sr", "2a", 0, 0, 0], ["Pt", "2c", 0, 0.5, 0.25], ["Ga", "2d", 0, 0.5, 0.75], ["Ge", "4e", 0, 0, 0.3783]], "relaxed_in": "r²SCAN", "starting_structure": "a calculated one from the Alexandria database"}, "values": {"unscreened_plasma_energy_of_free_electrons_eV": 4.31, "least_unscreened_plasma_energy_over_polarisations_eV": 3.15, "polarisation_of_plasmon_and_onset": "across c", "lowest_plasmon_eV": 14.31, "interband_onset_eV": null, "reflectance_percent": {"450 nm": 53, "550 nm": 54, "633 nm": 56, "650 nm": 56}, "permittivity_at_633_nm": {"ε1": -1.1, "ε2": 22}, "interband_ε2": {"0.5 eV": 56, "0.75 eV": 42, "1 eV": 25, "1.25 eV": 20, "1.5 eV": 25, "2 eV": 21, "3 eV": 13, "5 eV": 8.9}, "plasmonic_quality_−ε1/ε2_at_633_nm": 0.05, "colour_CIELAB": {"L*": 79, "a*": 0, "b*": 2, "C*": 2}, "sunlight_absorbed_by_an_opaque_piece_percent": 42, "daylight_through_a_10_nm_film_percent": 23, "width_of_hyperbolic_range_eV": 0.0, "absorption_of_a_small_sphere_in_water_um2_per_um3": {"400 to 700 nm": 16, "700 to 1350 nm": 5.7}, "mean_interband_ε2_from_800_to_2500_nm": 30}, "ground_state": {"method": "r²SCAN", "program": "dft", "energy_above_hull_meV_per_atom": 99, "magnetic_order": "none"}, "notes_on_the_results": {"notes": ["The free electrons' plasma energy is 4.31 eV (4.8 across c and 3.1 along c). The plasmon is given for light polarised across c, where the crystal conducts best. That polarisation's ε₁ first rises through zero at 1.54 eV, but with an ε₂ of 20 that is too damped to count as a plasmon. The lowest zero that is sharp, or has little loss, is the plasmon at 14.31 eV.", "Up to 8 eV, the mean ε₂ of the transitions between bands has local peaks of 67 at 0.4 eV and 26 at 1.6 eV. For light polarised across c, the ε₂ of the transitions between bands is already over 1 at 0.3 eV, the lowest energy that is looked at, so no onset is given. A clear window, in which it stays under 1 just above the plasmon, is looked for only where the plasmon lies under 5 eV.", "At 633 nm, by axis, ε is 1.6 + 20i across c and −6.5 + 26i along c. Depending on the polarisation, it reflects 52% across c and 63% along c, a contrast of 10 points by the unrounded values.", "The absorption of a small sphere of it in water has no strong, clear peak between 0.5 and 5 eV, but rises to 56 μm² per μm³ by 5 eV. The sphere's plasmon needs ε₁ near −3.5 and a small ε₂.", "From 4.49 eV to 5.21 eV, ε₁ is negative for one polarisation and positive for another, and that is the widest of several such stretches. But to count as hyperbolic it has to be larger in size than ε₂ in both, and no such range is 0.05 eV wide. Within that stretch it comes nearest at 4.86 eV, where ε is −0.86 + 8.8i across c and 0.90 + 8.9i along c."]}, "run_times": {"this_property": ["r²SCAN single point with independent-particle optics (5 atoms, 576 k-points, 75 bands, k·p interpolation between the k-points): 49 s on 4 vCPUs (AMD EPYC)."]}}